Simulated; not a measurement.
{"formula": "Zn2GeO4", "space_group": "R-3", "property": "surface energy and band edges", "of": {"face": "(1 0 -1 1)", "terminations": ["Zn, with Zn at 0.16 Å and O at 0.41 Å beneath it as cut", "Zn, with Ge at 0.22 Å beneath it as cut"]}, "method": {"name": "r²SCAN on a slab", "program": "dft"}, "notes": ["The cut breaks 8.1 Zn–O (1.94 to 1.95 Å) and 2.7 Ge–O (1.75 to 1.76 Å) bonds per nm², for the two new faces together.", "The slab's two sides differ, so its energy and stress are their means, and any pair of numbers is in the order of the terminations.", "The slab is bare and stoichiometric. A learned potential (PET-OMat) chose its cut.", "The remaining notes are on the crystal's structure and ground state.", "A real form can lie above another if it is made at high pressure or temperature. DFT can also misrank two forms, as r²SCAN puts rutile above anatase, and hcp Co above bcc.", "The gap in r²SCAN is typically 20 to 30% too narrow, by our tests."], "caution": "Some of these results are doubtful; see the notes after them.", "structure": {"cell": {"a": 14.249, "c": 9.516}, "sites": [["Zn", "18f", 0.0215, 0.2117, 0.0843], ["Zn", "18f", 0.0243, 0.2152, 0.4172], ["Ge", "18f", 0.0196, 0.2143, 0.7498], ["O", "18f", 0.0027, 0.3279, 0.7485], ["O", "18f", 0.0842, 0.2088, 0.9037], ["O", "18f", 0.0877, 0.2106, 0.5976], ["O", "18f", 0.1015, 0.2142, 0.2501]], "relaxed_in": "r²SCAN", "starting_structure": "a measured one from the Crystallography Open Database", "slab": {"atoms": 126, "thickness_A": 22.6, "surface_cell": {"a": 8.82, "b": 8.82, "gamma": 107.8}}}, "values": {"mean_surface_energy_J_per_m2": null, "ionisation_energy_eV": null, "electron_affinity_eV": null}, "ground_state": {"method": "r²SCAN", "program": "dft", "energy_above_hull_meV_per_atom": 8, "magnetic_order": "none"}, "notes_on_the_results": {"notes": ["As cut, the slab has an electric field inside, from a polar cut or from charge that passes between its sides, and it wasn't relaxed. Another termination of this face needn't have one. Such a field tilts a slab's levels, and makes its energy depend on its thickness. So its figures are unreliable, and none is given as a value.", "The remaining notes are on the crystal's structure and ground state.", "The crystal lies 8 meV per atom above another structure of this formula, one from Alexandria in space group P4_122."], "on_the_method": {"known_error": "None applies, since it gives no value."}}, "run_times": {"this_property": ["The learned potential PET-OMat, first guess at the structure, which DFT may not use (42 atoms): 10 s on 4 vCPUs (AMD EPYC).", "The learned potential PET-OMat, screening and relaxations of candidate slabs, 4 runs: from 2.4 min (at most 128 atoms, 1 face) to 11 min (at most 200 atoms, 6 faces) on 16 vCPUs (Intel Xeon), summing to 24 min.", "r²SCAN relaxation in a fixed cell, 6 runs (4 k-points, cell with vacuum): from 45 s (84 atoms, 5 steps) to 3.5 min (210 atoms, 6 steps) on 16 vCPUs (AMD EPYC), summing to 11 min.", "r²SCAN single point, 17 runs: from 13 s (42 atoms, 36 k-points) to 11 min (126 atoms, 49 k-points, cell with vacuum) on 16 vCPUs (AMD EPYC), summing to 38 min.", "r²SCAN single point with band energies, 4 runs: from 9 s (42 atoms, 3×3×3 k-mesh, bands at 1 k-point) to 5.0 min (210 atoms, 6 k-points, bands at 17 k-points, cell with vacuum) on 16 vCPUs (AMD EPYC), summing to 11 min.", "HSE06 single point (42 atoms, 3×3×3 k-mesh): 47 s on 16 vCPUs (AMD EPYC).", "HSE06 single point, 2 runs (cell with vacuum): 32 min (84 atoms, 4 k-points) and 57 min (126 atoms, 2 k-points) on 32 vCPUs.", "HSE06 single point (84 atoms, 4 k-points, cell with vacuum): 1.8 h on 16 vCPUs (AMD EPYC).", "Together these used 99 vCPU-hours.", "These runs were for 4 cuts of its faces together."]}}